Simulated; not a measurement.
{"formula": "Y2O3", "space_group": "Pnma", "property": "point defect", "of": {"defect": "interstitial O"}, "method": {"name": "DD-RSH-CAM supercell at one k-point, with the atoms held where r²SCAN left them after a search in PBEsol, and corrected for its size", "program": "VASP 6.6.1, with our DFT code for the band gap and the permittivities, and pydefect 0.10.1 for the correction", "known_error": "This sort of defect wasn't checked systematically, but donors' levels deeper than 0.1 eV were 0.4 eV from measured ones on average, and anion vacancies' 0.2 eV."}, "notes": ["Charges from 0 to −2 were calculated, in a supercell of 120 atoms whose images lie 11.6 Å apart. There, at one mean-value k-point, away from Γ, VASP relaxed eleven defect structures with PBEsol, and then, with r²SCAN, the best at each charge that the defect held. A relaxation stops, often at its first step in the second functional, once it is predicted to gain under 4 meV more in the first or 8 meV in the second, and that gain is counted. One that runs out of steps may have up to 50 meV left. The size correction (after Kumagai and Oba) uses a static permittivity of 20 to 31 by axis.", "VASP then ran DD-RSH-CAM on four of the defect's structures and on the perfect cell, with the atoms held. Those are the states that were stable in r²SCAN or might become so, and the hybrid hasn't tested any other charge. The valence-band top is the perfect cell's highest level, moved by r²SCAN's step from its k-point to the true top, and the gap of 5.4 eV is DD-RSH-CAM's by our DFT code. DD-RSH-CAM's share of exact exchange falls from 100% at short range to 23% at long range, which is the inverse of the crystal's electronic permittivity, and is half way between at 0.3 Å.", "Only its likeliest places were calculated, so a lower one may have been missed. Only the nearest neighbours are listed, so longer bonds may be left out.", "In our tests on nine oxides of Zn, Cd or main-group metals, DD-RSH-CAM's gap was always wider than the measured one, by 0.7 eV on average. So this gap may be too wide, and levels may lie nearer one edge or both than is given.", "The remaining notes are on the crystal's structure and ground state.", "The gap in r²SCAN is typically 20 to 30% too narrow, by our tests."], "caution": "Some of these results are doubtful; see the notes after them.", "values": {"host_band_gap_eV": 5.38, "stable_charges": [0, -2], "further_charges_may_be_stable": true, "transition_levels": [{"charges": "0/-2", "above_valence_band_eV": 2.41, "below_conduction_band_eV": 2.97}]}, "structure": {"cell": {"a": 5.975, "b": 3.315, "c": 12.926}, "sites": [["Y", "4c", 0.1822, 0.25, 0.198], ["Y", "4c", 0.2594, 0.25, 0.9492], ["O", "4c", 0.0255, 0.25, 0.3916], ["O", "4c", 0.1287, 0.25, 0.7806], ["O", "4c", 0.3614, 0.25, 0.5631]], "relaxed_in": "r²SCAN", "starting_structure": "a calculated one from the Materials Cloud three-dimensional crystals database, as copied in the data set Massive Atomic Diversity"}, "ground_state": {"method": "r²SCAN", "program": "our DFT code", "energy_above_hull_meV_per_atom": 101, "magnetic_order": "none"}, "notes_on_the_results": {"notes": ["As the Fermi level rises through the gap, the defect's charge goes from 0 to −2. (0/−2) lies 2.41 eV above the valence-band top and 2.97 eV below the conduction-band bottom. It takes more than one electron at once (negative U), and there the charge −1 lies 0.48 eV higher. No positive state was found to be stable in the gap.", "Counting from the valence-band top, the study from r²SCAN's energies, in HSE06's gap of 4.3 eV, has (0/−2) at 1.71 eV. That puts (0/−2) 2.57 eV below HSE06's conduction-band bottom.", "At a charge of −2, it has 4 Y at 2.09 to 2.39 Å and 1 O at 2.50 Å, and one O atom has moved 1.5 Å away from it. At a charge of 0, it has 1 O at 1.47 Å, and one O atom has moved 0.7 Å away from it.", "At a charge of 0, DD-RSH-CAM leaves a force of 1.6 eV/Å, net of any in the perfect cell, on an atom, so that state might gain up to some tenths of an eV by relaxing.", "No run was made at a positive charge, since the search stops where PBEsol shows no level of the defect's own for more holes, so such a state isn't ruled out.", "The remaining notes are on the crystal's structure and ground state.", "The crystal lies 101 meV per atom above another structure of this formula, a measured one (COD 1513300) in space group Ia-3."]}, "run_times": {"this_property": ["Our DFT code, r²SCAN DFPT permittivity and Born charges with their ground state (20 atoms, 36 k-points, further k-points of its own for the field's response): 17 s on 16 vCPUs (AMD EPYC).", "Our DFT code, RPA@r²SCAN dielectric matrix at one q-point with its ground state (20 atoms, 4 k-points, 1,068 empty bands, 150 eV screening cutoff): 45 s on 16 vCPUs (AMD EPYC).", "Our DFT code, DD-RSH-CAM single point (20 atoms, 24 k-points): 58 s on 16 vCPUs (AMD EPYC).", "Our DFT code, DD-RSH-CAM's screened stand-in single point with band energies (20 atoms, 24 k-points, bands at 2 k-points): 55 s on 16 vCPUs (AMD EPYC).", "Our DFT code, r²SCAN single point (20 atoms, 36 k-points): 11 s on 4 vCPUs (AMD EPYC).", "Our DFT code, HSE06 single point with band energies (20 atoms, 24 k-points, bands at 2 k-points): 54 s on 16 vCPUs (AMD EPYC).", "Our DFT code, r²SCAN single point with band energies (20 atoms, 135 k-points, bands at 4 k-points): 18 s on 4 vCPUs (AMD EPYC).", "Our DFT code, r²SCAN DFPT Γ-point phonons, permittivity and Born charges with their ground state (20 atoms, 36 k-points, further k-points of its own for the field's response): 48 s on 16 vCPUs (AMD EPYC).", "pydefect, finite-size charge corrections, 20 runs: 2 to 5 s each on 4 vCPUs (AMD EPYC), summing to 56 s.", "Its runs, timed or not, include those on the perfect crystal, and the semilocal search for the defect's structures."]}}